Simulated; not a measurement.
{"formula": "NaBa3TaO6", "space_group": "R-3c", "property": "point defect", "of": {"defect": "O vacancy"}, "method": {"name": "DD-RSH-CAM supercell at one k-point, with the atoms held where r²SCAN left them after a search in PBEsol, and corrected for its size", "program": "VASP 6.6.1, with our DFT code for the band gap and the permittivities, and pydefect 0.10.1 for the correction", "known_error": "Seven anion vacancies' levels were 0.2 eV from measured ones on average."}, "notes": ["Charges from +2 to 0 were calculated, in a supercell of 66 atoms whose images lie 10.3 Å apart. There, at one mean-value k-point, away from Γ, VASP relaxed six defect structures with PBEsol, and then, with r²SCAN, the best at each charge that the defect held. A relaxation stops, often at its first step in the second functional, once it is predicted to gain under 4 meV more in the first or 8 meV in the second, and that gain is counted. One that runs out of steps may have up to 50 meV left. The size correction (after Kumagai and Oba) uses a static permittivity of 15 to 22 by axis.", "VASP then ran DD-RSH-CAM on three of the defect's structures and on the perfect cell, with the atoms held. Those are the states that were stable in r²SCAN or might become so, and the hybrid hasn't tested any other charge. The valence-band top is the perfect cell's highest level, moved by r²SCAN's step from its k-point to the true top, and the gap of 6.3 eV is DD-RSH-CAM's by our DFT code. These values leave out spin–orbit coupling, which hardly changes the ground state's gap. DD-RSH-CAM's share of exact exchange falls from 100% at short range to 26% at long range, which is the inverse of the crystal's electronic permittivity, and is half way between at 0.4 Å. Where a band edge is made of d levels whose shell isn't full, DD-RSH-CAM's gap can be far too wide: by 1 to 3 eV in the monoxides from MnO to NiO (Liu et al., 2020, J. Phys.: Condens. Matter 32, 015502). In our tests it is 0.7 eV too wide in TiO₂, whose shell is empty, and in LiCoO₂, whose cobalt has no moment, it is 6.5 eV where HSE06 gives 4.2.", "The remaining notes are on the crystal's structure and ground state.", "In a wide-gap oxide of Ti, V, Nb, Ta, Mo or W, the gap in r²SCAN is typically 0 to 15% below the measured edge of absorption, by our tests."], "caution": "Some of these results are doubtful; see the notes after them.", "structure": {"cell": {"a": 10.296, "c": 11.936}, "sites": [["Na", "6a", 0, 0, 0.25], ["Ba", "18e", 0.3513, 0, 0.25], ["Ta", "6b", 0, 0, 0], ["O", "36f", 0.0202, 0.1683, 0.4021]], "relaxed_in": "r²SCAN", "starting_structure": "a calculated one from the Materials Project"}, "values": {"host_band_gap_eV": 6.34, "stable_charges": [2, 1, 0], "further_charges_may_be_stable": true, "transition_levels": [{"charges": "+2/+1", "above_valence_band_eV": 4.03, "below_conduction_band_eV": 2.31}, {"charges": "+1/0", "above_valence_band_eV": 5.13, "below_conduction_band_eV": 1.21}]}, "ground_state": {"method": "r²SCAN", "program": "our DFT code", "energy_above_hull_meV_per_atom": 0, "magnetic_order": "none"}, "notes_on_the_results": {"notes": ["As the Fermi level rises through the gap, the defect's charge goes from +2 to +1, then 0. (+2/+1) lies 4.03 eV above the valence-band top and 2.31 eV below the conduction-band bottom. (+1/0) lies 5.13 eV above the valence-band top and 1.21 eV below the conduction-band bottom. No negative state was found to be stable in the gap.", "Counting from the valence-band top, the study from r²SCAN's energies, in HSE06's gap of 4.9 eV, has (+2/+1) at 3.06 eV; (+1/0) at 4.14 eV. That puts (+2/+1) 1.86 eV and (+1/0) 0.78 eV below HSE06's conduction-band bottom.", "At a charge of +2, its nearest Ta (at first 2.01 Å away) moves about 0.2 Å outwards, and its nearest Na (at first 2.45 Å away) moves about 0.15 Å outwards. At a charge of +1, with one unpaired electron and 67% of the atoms' spin on one Ta, three Ba and one O, its nearest Ta (at first 2.01 Å away) moves about 0.15 Å outwards, and its nearest Na (at first 2.45 Å away) moves about 0.1 Å outwards. At a charge of 0, its nearest Ta (at first 2.01 Å away) moves about 0.1 Å outwards, and its nearest Na (at first 2.45 Å away) moves about 0.05 Å outwards.", "No run was made at a negative charge, since the search stops where PBEsol shows no level of the defect's own for more electrons, so such a state isn't ruled out."]}, "run_times": {"this_property": ["Our DFT code, r²SCAN DFPT permittivity and Born charges with their ground state (22 atoms, 32 k-points, further k-points of its own for the field's response): 14 s on 16 vCPUs (AMD EPYC).", "Our DFT code, RPA@r²SCAN dielectric matrix at one q-point with its ground state (22 atoms, 4 k-points, 1,524 empty bands, 150 eV screening cutoff): 42 s on 16 vCPUs (Intel Xeon).", "Our DFT code, DD-RSH-CAM single point (22 atoms, 3×3×3 k-mesh): 59 s on 16 vCPUs (Intel Xeon).", "Our DFT code, DD-RSH-CAM's screened stand-in single point with band energies (22 atoms, 3×3×3 k-mesh, bands at 1 k-point): 76 s on 16 vCPUs (Intel Xeon).", "Our DFT code, r²SCAN single point (22 atoms, 32 k-points): 14 s on 4 vCPUs (Intel Xeon).", "Our DFT code, HSE06 single point with band energies (22 atoms, 3×3×3 k-mesh, bands at 1 k-point): 92 s on 16 vCPUs (Intel Xeon).", "Our DFT code, r²SCAN single point with band energies (22 atoms, 54 k-points, bands at 4 k-points): 16 s on 4 vCPUs (Intel Xeon).", "Our DFT code, r²SCAN DFPT Γ-point phonons, permittivity and Born charges with their ground state (22 atoms, 32 k-points, further k-points of its own for the field's response): 48 s on 16 vCPUs (AMD EPYC).", "pydefect, finite-size charge corrections, 8 runs: 2 to 7 s each on 4 vCPUs, summing to 24 s.", "Its runs, timed or not, include those on the perfect crystal, and the semilocal search for the defect's structures."]}}